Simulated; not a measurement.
{"formula": "Tl3Fe2S4", "space_group": "Pnma", "property": "band gap", "method": {"name": "HSE06, without phonons or spin–orbit coupling, but for the values that name the coupling", "program": "dft", "known_error": "In our tests on 44 magnetic insulators of 3d metals, HSE06 missed the measured gap, mostly an edge of absorption, by 0.7 eV on average, and was usually too wide."}, "notes": ["HSE06 can open a false gap in a magnetic chalcogenide, pnictide or intermetallic compound of V, Cr, Fe, Co or Ni that is really a metal, or make a real gap far too wide: in one of our tests three times the measured one.", "That is with the moments along c, and is only an estimate, since a magnet's band edges may be other states in the two methods.", "Coordinates of k are in the reciprocal axes of the conventional cell.", "The remaining notes are on the crystal's structure and ground state.", "r²SCAN can choose the wrong magnetic order, or give one to a crystal that really has none."], "structure": {"cell": {"a": 7.501, "b": 10.728, "c": 11.252}, "sites": [["Tl", "4c", 0.0948, 0.25, 0.2235], ["Tl", "8d", 0.0376, 0.0799, 0.8627], ["Fe", "8d", 0.0314, 0.1269, 0.5306], ["S", "4c", 0.2655, 0.25, 0.4693], ["S", "4c", 0.3747, 0.25, 0.8349], ["S", "8d", 0.1332, 0.5504, 0.6209]], "relaxed_in": "r²SCAN", "starting_structure": "a measured one from the Crystallography Open Database"}, "values": {"band_gap_eV": 1.94, "gap_type": "indirect", "valence_top_at": "Γ", "conduction_bottom_at": "zone-boundary point k = (0, 0.5, 0.5)", "least_direct_gap_eV": 2.11, "least_direct_gap_at": "Γ", "band_gap_with_spin_orbit_eV": 1.89}, "ground_state": {"method": "r²SCAN", "program": "dft", "energy_above_hull_meV_per_atom": 0, "band_gap_eV": 1.1, "band_gap_with_spin_orbit_eV": 1.05, "magnetic_order": "antiferromagnetic"}, "notes_on_the_results": {"notes": ["The gap with spin–orbit coupling is HSE06's, less the 0.05 eV that the coupling takes from the gap in r²SCAN on this structure."]}, "run_times": {"this_property": ["HSE06 single point with band energies (36 atoms, 12 k-points, bands at 7 k-points, spin-polarised): 2.8 min on 32 vCPUs (Intel Xeon)."]}}